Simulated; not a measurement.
{"formula": "Y3P2Te", "space_group": "P-3m1", "property": "Bader charges", "method": {"name": "r²SCAN, with Bader's analysis of the density", "program": "our DFT code", "known_error": "In our tests on over 100 crystals, our DFT code's and VASP's mean charges of an element differed by 0.01 e in the median, and by about 0.3 e at most, in perchlorates, where our DFT code's match a calculation with all the electrons."}, "notes": ["A Bader charge is not an oxidation state: in a salt it's usually smaller, and in an alloy it also counts how the atoms share the space.", "Our own script averages the atoms' charges, and gives any maximum of the density on a bond between two like atoms of a non-metal or metalloid to those atoms.", "Electrons between the atoms, as in an electride, count as an atom's unless the density has a maximum there.", "The values leave out spin–orbit coupling."], "caution": "The crystal's structure or ground state is in some doubt; see the notes after the results.", "values": {"mean_charges_e": {"Y": 1.79, "P": -2.0, "Te": -1.38}, "mean_basin_volumes_Å3": {"Y": 15.7, "P": 31.4, "Te": 39.5}}, "structure": {"cell": {"a": 4.094, "c": 10.291}, "sites": [["Y", "1a", 0, 0, 0], ["Y", "2d", "1/3", "2/3", 0.2987], ["P", "2d", "1/3", "2/3", 0.8419], ["Te", "1b", 0, 0, 0.5]], "relaxed_in": "r²SCAN", "starting_structure": "a calculated one from the Open Quantum Materials Database"}, "ground_state": {"method": "r²SCAN", "program": "our DFT code", "energy_above_hull_meV_per_atom": 11, "magnetic_order": "none"}, "notes_on_the_results": {"notes": ["The remaining notes are on the crystal's structure and ground state.", "The crystal lies 11 meV per atom above another structure of this formula, one built by analogy with a form of Sc₃P₂Te, in space group P6_3/mmc."]}, "run_times": {"this_property": ["Our DFT code, r²SCAN single point with Bader charges (6 atoms, 576 k-points): 11 s on 4 vCPUs (AMD EPYC)."]}}